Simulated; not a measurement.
{"formula": "Ba2In3PaTe6", "space_group": "C2/m", "property": "relaxed structure and formation energy", "method": {"name": "r²SCAN+rVV10", "program": "dft", "known_error": "On compounds of Pa to Cm in our tests, with or without rVV10, it missed over 50 measured formation enthalpies by 0.07 to 0.08 eV per atom and 147 volumes by 2.2% on average. Its competing phases and elements may have used any of our builds. Put on one zero, their energies agreed within 0.13 meV per atom in nine of ten, but about one magnetic run in fifty ended in another state."}, "notes": ["A learned potential took the relaxation's first steps, and DFT finished it. No distortion of lower symmetry was looked for, except any that an order of spins or orbitals brings, so the crystal may be unstable against one.", "The values with spin–orbit coupling rest on a further run, with no atom moved. All the others leave it out. With Pa to Cm we haven't tested the coupling's effect on the formation energy against measurement, and it can differ much between functionals and between programs.", "The hull is built from a list of measured and predicted phases of these elements, in the same method. Most of those were relaxed by a learned potential and then loosely by DFT, which in a few left the potential's cell as it was.", "In our tests the cohesive energies of Th to Cm missed by up to 1 eV per atom.", "A label such as In1 counts that element's sites, in the structure's order.", "The formation energy is relative to bcc Ba, fcc In, tetragonal Pa and trigonal Te.", "Our list of phases has no other structure of this formula, so none was compared.", "Few compounds of Pa have been made, so a missing competing phase is likelier than usual.", "Protactinium has no stable isotope, so this crystal is radioactive.", "Without spin–orbit coupling, a narrow gap in r²SCAN+rVV10 of a compound of Sb, Te, Hg or Tl can be too wide as well as too narrow.", "With spin–orbit coupling a gap in r²SCAN+rVV10 is usually too narrow, so it needn't be nearer the real one than the gap without."], "values": {"formation_energy_eV_per_atom": -1.039, "energy_above_hull_meV_per_atom": 88, "cohesive_energy_eV_per_atom": 3.9, "band_gap_eV": 0.7, "gap_is_direct": false, "least_direct_gap_eV": 0.77, "density_g_per_cm3": 5.86, "volume_Å3_per_atom": 38.13, "magnetic_order": "none", "formation_energy_with_spin_orbit_eV_per_atom": -1.043, "band_gap_with_spin_orbit_eV": 0.6, "least_direct_gap_with_spin_orbit_eV": 0.6, "dimensions_of_bonding": 3, "is_polar": false, "nearest_neighbours_Å": {"Pa–Te": 3.01, "In–Te": 3.26, "Ba–Te": 3.44}, "neighbours": {"Ba": "6 Te (2 at 3.44, 2 at 3.46 and 2 at 3.49 Å) [BaTe₆ octahedron, angles 78 to 95°]", "In1": "6 Te (4 at 3.32 and 2 at 3.67 Å)", "In2": "6 Te (2 at 3.26, 2 at 3.31 and 2 at 3.75 Å)", "Pa": "6 Te (4 at 3.01 and 2 at 3.06 Å) [PaTe₆ octahedron, angles 87 to 93°]", "Te1": "1 Pa at 3.06 Å, 3 In (2 at 3.26 and 1 at 3.67 Å) and 2 Ba at 3.49 Å", "Te2": "1 Pa at 3.01 Å, 3 In (1 at 3.31, 1 at 3.32 and 1 at 3.75 Å) and 2 Ba at 3.44 and 3.46 Å"}, "lowest_mixture_of_other_formulas": [{"formula": "In4Te3", "space_group": "Pnnm", "share_of_atoms": 0.389, "formation_energy_eV_per_atom": -0.377, "structure_is_from": "the Materials Project"}, {"formula": "BaPa2Te5", "space_group": "I4/mcm", "share_of_atoms": 0.333, "formation_energy_eV_per_atom": -1.356, "structure_is_by_analogy": true}, {"formula": "BaTe", "space_group": "Fm-3m", "share_of_atoms": 0.25, "formation_energy_eV_per_atom": -2.114, "structure_is_from": "the Materials Project"}, {"formula": "In", "share_of_atoms": 0.028}], "energy_above_that_mixture_meV_per_atom": 88}, "structure": {"cell": {"a": 8.293, "b": 14.218, "c": 8.212, "beta": 109.07}, "sites": [["Ba", "4g", 0, 0.1661, 0], ["In", "2c", 0, 0, 0.5], ["In", "4h", 0, 0.335, 0.5], ["Pa", "2b", 0, 0.5, 0], ["Te", "4i", 0.2883, 0, 0.2438], ["Te", "8j", 0.2237, 0.3545, 0.233]], "relaxed_in": "r²SCAN+rVV10", "before_relaxation": {"source": "a calculated one from the Alexandria database", "space_group": "C2/m", "cell": {"a": 8.361, "b": 14.421, "c": 8.365, "beta": 109.02}, "sites": [["Ba", "4g", 0, 0.1668, 0], ["In", "2c", 0, 0, 0.5], ["In", "4h", 0, 0.338, 0.5], ["Pa", "2b", 0, 0.5, 0], ["Te", "4i", 0.2873, 0, 0.2378], ["Te", "8j", 0.2219, 0.3554, 0.2298]]}}, "notes_on_the_results": {"notes": ["Through its 6 Te, Ba shares edges with 3 Ba, 6 In and 3 Pa, and corners with 6 In. Through its 6 Te, each In shares edges with 4 Ba, 6 In and 2 Pa, and corners with 4 Ba and 2 Pa. Through its 6 Te, Pa shares edges with 6 Ba and 6 In, and corners with 6 In.", "No moments survive from a start with parallel spins.", "The band gap is indirect, from the zone-boundary point k = (0, 0, 0.5) to a point near k = (0.06, 1, 0.39). The least direct gap lies at the zone-boundary point k = (0, 0, 0.5). Here k is in the reciprocal axes of the conventional cell.", "Spin–orbit coupling changes the gap by at most a third, and on average narrows the direct gaps by under a third of the least one, so the bands are taken not to be inverted by it."]}, "run_times": {"relaxation_and_ground_state": ["The learned potential PET-MAD, first guess at the structure, which DFT may not use (12 atoms): 15 s on 4 vCPUs (AMD EPYC).", "r²SCAN+rVV10 single point, 2 runs (12 atoms, 3×3×3 k-mesh): 16 s and 36 s (spin-polarised) on 4 vCPUs (Intel Xeon).", "r²SCAN+rVV10 single point (12 atoms, 128 k-points): 17 s on 16 vCPUs (Intel Xeon).", "r²SCAN+rVV10 relaxation, 2 runs (12 atoms): 17 s (100 k-points, 2 steps) and 20 s (36 k-points, 7 steps) on 16 vCPUs (Intel Xeon).", "r²SCAN+rVV10 single point with band energies, 2 runs (12 atoms, 60 k-points): 18 s (bands at 33 k-points) and 33 s (bands at 119 k-points) on 16 vCPUs (Intel Xeon).", "r²SCAN+rVV10+SOC single point with band energies, 2 runs (12 atoms, 3×3×3 k-mesh): 27 s (bands at 10 k-points) and 31 s (with a search for the band edges over many further k-points) on 16 vCPUs (Intel Xeon).", "Together these used 48 vCPU-minutes."]}}